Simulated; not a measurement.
{"material": "amorphous Ba₀.₆Hf₀.₄O₁.₄ on GaN", "family": "amorphous insulators on GaN and silicon carbide", "design": {"channel": "GaN", "host": "Ba", "guest": "Hf", "share": 0.4, "nitrogen": 0}, "what": "one periodic stack of amorphous Ba₀.₆Hf₀.₄O₁.₄ and GaN(0001), with two interfaces", "formula": "Ba24Ga120Hf16H18N120O65", "method": "Quenched from the melt with the learned potential PET-MAD, and partly relaxed in r²SCAN with the channel's inner planes held. The barriers use this stack's line-up, HSE06 edges for the channel, and dielectric-dependent PBE0 edges for the vibrating glass. The channel is two mirrored halves, whose backs are capped with hydrogen and face each other across a gap.", "check_against_measurements": {"summary": "Barriers for holes were compared with 18 photoemission values from three groups, mostly of simple oxides on GaN. A change of insulator within one group's values was 0.63 eV off, against 1.03 eV for predicting no change, but among the metal oxides alone it was hardly better than predicting no change. Barriers for electrons failed the same check (1.6 eV off, no better than no change), and oxynitrides, the interface's own dipole and the other properties are unchecked.", "properties": {"barrier for holes": {"bar": "missed, with an error in a change of 0.63 eV, where 0.5 was allowed and predicting no change gives 1.03", "least_change_taken_as_resolved": "0.65 eV"}}, "failed": {"barrier for electrons": "an error in a change of 1.63 eV, against a bar of 0.50 and 1.60 for predicting no change"}}, "known_limit": "Against 12 measured cases on GaN and SiC, ten of this method's conduction edges were within about 0.8 eV, as often high as low. MgO's was about 3 eV too low, and that of an oxide of Al and Ti 1.5 eV too high. So a change in the barrier for electrons between insulators was no better than predicting none.", "caveats": ["By our own rule, a cell is partly crystallised if its cations' strongest Bragg peak is over half a perfect crystal's. Glassy ones have 0.15 to 0.4 of it, and some lie between.", "The hybrid's gaps of these glasses can miss those of real films by about 2 eV either way. Silica's is 9.9 eV against a measured 8.9 (Afanas'ev and Stesmans, 2000), and MgO's barriers on GaN are 2.3 eV for holes and 0.1 for electrons, against a measured 1.2 and 2.8 (Supardan and colleagues, 2019)."], "quench_ps": 13.8, "partly_crystallised": false, "strongest_bragg_peak_of_the_cations": 0.226, "barriers_ev": {"electrons": 1.778, "holes": 0.303}, "r2scan_gap_at_one_k_point_ev": 1.916, "largest_force_left_ev_angstrom": 0.051, "structure_from_learned_potential": {"lattice_angstrom": [[9.567, 5.524, 0.0], [-9.567, 5.524, 0.0], [0.0, 0.0, 50.326]], "sites_fractional": [["Ga", 0.0058, 0.4996, 0.5459], ["Ga", 0.1516, 0.8202, 0.5586], ["Ga", 0.0018, 0.9971, 0.561], ["Ga", 0.1658, 0.3285, 0.5599], ["Ga", 0.3418, 0.6707, 0.5584], ["Ga", 0.3367, 0.1727, 0.5613], ["Ga", 0.5036, 0.5011, 0.5482], ["Ga", 0.6725, 0.8369, 0.5576], ["Ga", 0.4937, 0.9998, 0.5604], ["Ga", 0.6727, 0.3536, 0.559], ["Ga", 0.8228, 0.6474, 0.5572], ["Ga", 0.8302, 0.178, 0.5602], ["N", 0.1752, 0.6676, 0.5437], ["N", 0.3238, 0.9959, 0.5473], ["N", 0.1677, 0.165, 0.5463], ["N", 0.3332, 0.4986, 0.545], ["N", 0.5048, 0.8386, 0.5452], ["N", 0.5012, 0.3328, 0.5437], ["N", 0.6696, 0.6699, 0.5433], ["N", 0.8373, 0.0093, 0.5471], ["N", 0.6593, 0.1733, 0.5471], ["N", 0.8395, 0.4977, 0.5413], ["N", 0.9869, 0.824, 0.5454], ["N", 0.0037, 0.3307, 0.5439], ["Ga", 0.1713, 0.671, 0.5046], ["Ga", 0.3325, 0.0001, 0.5076], ["Ga", 0.1671, 0.1656, 0.5074], ["Ga", 0.3302, 0.4995, 0.5055], ["Ga", 0.5013, 0.8351, 0.5065], ["Ga", 0.4994, 0.3296, 0.505], ["Ga", 0.6694, 0.67, 0.5045], ["Ga", 0.8352, 0.002, 0.5074], ["Ga", 0.6653, 0.1671, 0.5075], ["Ga", 0.8311, 0.4996, 0.5035], ["Ga", 0.9985, 0.8331, 0.5067], ["Ga", 0.0, 0.3285, 0.5049], ["N", 0.0, 0.5, 0.4932], ["N", 0.1667, 0.8333, 0.4932], ["N", 0.0, 0.0, 0.4932], ["N", 0.1667, 0.3333, 0.4932], ["N", 0.3333, 0.6667, 0.4932], ["N", 0.3333, 0.1667, 0.4932], ["N", 0.5, 0.5, 0.4932], ["N", 0.6667, 0.8333, 0.4932], ["N", 0.5, 0.0, 0.4932], ["N", 0.6667, 0.3333, 0.4932], ["N", 0.8333, 0.6667, 0.4932], ["N", 0.8333, 0.1667, 0.4932], ["Ga", 0.0, 0.5, 0.4543], ["Ga", 0.1667, 0.8333, 0.4543], ["Ga", 0.0, 0.0, 0.4543], ["Ga", 0.1667, 0.3333, 0.4543], ["Ga", 0.3333, 0.6667, 0.4543], ["Ga", 0.3333, 0.1667, 0.4543], ["Ga", 0.5, 0.5, 0.4543], ["Ga", 0.6667, 0.8333, 0.4543], ["Ga", 0.5, 0.0, 0.4543], ["Ga", 0.6667, 0.3333, 0.4543], ["Ga", 0.8333, 0.6667, 0.4543], ["Ga", 0.8333, 0.1667, 0.4543], ["N", 0.1667, 0.6667, 0.4416], ["N", 0.3333, 1.0, 0.4416], ["N", 0.1667, 0.1667, 0.4416], ["N", 0.3333, 0.5, 0.4416], ["N", 0.5, 0.8333, 0.4416], ["N", 0.5, 0.3333, 0.4416], ["N", 0.6667, 0.6667, 0.4416], ["N", 0.8333, 1.0, 0.4416], ["N", 0.6667, 0.1667, 0.4416], ["N", 0.8333, 0.5, 0.4416], ["N", 0.0, 0.8333, 0.4416], ["N", 1.0, 0.3333, 0.4416], ["Ga", 0.1667, 0.6667, 0.4027], ["Ga", 0.3333, 1.0, 0.4027], ["Ga", 0.1667, 0.1667, 0.4027], ["Ga", 0.3333, 0.5, 0.4027], ["Ga", 0.5, 0.8333, 0.4027], ["Ga", 0.5, 0.3333, 0.4027], ["Ga", 0.6667, 0.6667, 0.4027], ["Ga", 0.8333, 1.0, 0.4027], ["Ga", 0.6667, 0.1667, 0.4027], ["Ga", 0.8333, 0.5, 0.4027], ["Ga", 0.0, 0.8333, 0.4027], ["Ga", 1.0, 0.3333, 0.4027], ["N", 0.0, 0.5, 0.39], ["N", 0.1667, 0.8333, 0.39], ["N", 0.0, 0.0, 0.39], ["N", 0.1667, 0.3333, 0.39], ["N", 0.3333, 0.6667, 0.39], ["N", 0.3333, 0.1667, 0.39], ["N", 0.5, 0.5, 0.39], ["N", 0.6667, 0.8333, 0.39], ["N", 0.5, 0.0, 0.39], ["N", 0.6667, 0.3333, 0.39], ["N", 0.8333, 0.6667, 0.39], ["N", 0.8333, 0.1667, 0.39], ["Ga", 0.0, 0.5, 0.3511], ["Ga", 0.1667, 0.8333, 0.3511], ["Ga", 0.0, 0.0, 0.3511], ["Ga", 0.1667, 0.3333, 0.3511], ["Ga", 0.3333, 0.6667, 0.3511], ["Ga", 0.3333, 0.1667, 0.3511], ["Ga", 0.5, 0.5, 0.3511], ["Ga", 0.6667, 0.8333, 0.3511], ["Ga", 0.5, 0.0, 0.3511], ["Ga", 0.6667, 0.3333, 0.3511], ["Ga", 0.8333, 0.6667, 0.3511], ["Ga", 0.8333, 0.1667, 0.3511], ["N", 0.1667, 0.6667, 0.3384], ["N", 0.3333, 1.0, 0.3384], ["N", 0.1667, 0.1667, 0.3384], ["N", 0.3333, 0.5, 0.3384], ["N", 0.5, 0.8333, 0.3384], ["N", 0.5, 0.3333, 0.3384], ["N", 0.6667, 0.6667, 0.3384], ["N", 0.8333, 1.0, 0.3384], ["N", 0.6667, 0.1667, 0.3384], ["N", 0.8333, 0.5, 0.3384], ["N", 0.0, 0.8333, 0.3384], ["N", 1.0, 0.3333, 0.3384], ["H", 0.3333, 1.0, 0.3181], ["H", 0.1667, 0.1667, 0.3181], ["H", 0.3333, 0.5, 0.3181], ["H", 0.5, 0.8333, 0.3181], ["H", 0.6667, 0.6667, 0.3181], ["H", 0.6667, 0.1667, 0.3181], ["H", 0.8333, 0.5, 0.3181], ["H", 0.0, 0.8333, 0.3181], ["H", 1.0, 0.3333, 0.3181], ["Ga", 0.9928, 0.5006, 0.998], ["Ga", 0.1629, 0.8349, 0.0084], ["Ga", 0.9977, 0.0068, 0.9978], ["Ga", 0.1634, 0.3339, 0.9994], ["Ga", 0.337, 0.6704, 0.9994], ["Ga", 0.329, 0.1685, 0.9985], ["Ga", 0.495, 0.5002, 0.9994], ["Ga", 0.6656, 0.8307, 0.0014], ["Ga", 0.4929, 0.001, 0.0005], ["Ga", 0.6608, 0.3308, 0.0005], ["Ga", 0.8271, 0.6631, 0.0001], ["Ga", 0.8111, 0.1509, 0.0006], ["N", 0.1642, 0.6658, 0.0119], ["N", 0.328, 0.0032, 0.0139], ["N", 0.1639, 0.1685, 0.0127], ["N", 0.3285, 0.5009, 0.0129], ["N", 0.4997, 0.8359, 0.0132], ["N", 0.495, 0.3336, 0.0121], ["N", 0.6627, 0.6635, 0.0134], ["N", 0.8314, 0.9969, 0.0134], ["N", 0.6557, 0.1653, 0.0143], ["N", 0.8296, 0.4989, 0.013], ["N", 0.9942, 0.8349, 0.0117], ["N", 0.9888, 0.3283, 0.01], ["Ga", 0.1666, 0.6639, 0.052], ["Ga", 0.3355, 0.0032, 0.0527], ["Ga", 0.1666, 0.167, 0.0511], ["Ga", 0.3331, 0.4998, 0.0514], ["Ga", 0.5002, 0.8337, 0.0516], ["Ga", 0.4994, 0.3336, 0.0511], ["Ga", 0.6656, 0.6657, 0.0518], ["Ga", 0.8335, 0.9997, 0.0517], ["Ga", 0.6657, 0.1669, 0.0522], ["Ga", 0.8329, 0.4995, 0.0515], ["Ga", 0.9965, 0.834, 0.052], ["Ga", 0.9985, 0.3323, 0.0504], ["N", 0.0, 0.5, 0.0643], ["N", 0.1667, 0.8333, 0.0643], ["N", 0.0, 0.0, 0.0643], ["N", 0.1667, 0.3333, 0.0643], ["N", 0.3333, 0.6667, 0.0643], ["N", 0.3333, 0.1667, 0.0643], ["N", 0.5, 0.5, 0.0643], ["N", 0.6667, 0.8333, 0.0643], ["N", 0.5, 0.0, 0.0643], ["N", 0.6667, 0.3333, 0.0643], ["N", 0.8333, 0.6667, 0.0643], ["N", 0.8333, 0.1667, 0.0643], ["Ga", 0.0, 0.5, 0.1032], ["Ga", 0.1667, 0.8333, 0.1032], ["Ga", 0.0, 0.0, 0.1032], ["Ga", 0.1667, 0.3333, 0.1032], ["Ga", 0.3333, 0.6667, 0.1032], ["Ga", 0.3333, 0.1667, 0.1032], ["Ga", 0.5, 0.5, 0.1032], ["Ga", 0.6667, 0.8333, 0.1032], ["Ga", 0.5, 0.0, 0.1032], ["Ga", 0.6667, 0.3333, 0.1032], ["Ga", 0.8333, 0.6667, 0.1032], ["Ga", 0.8333, 0.1667, 0.1032], ["N", 0.1667, 0.6667, 0.1159], ["N", 0.3333, 1.0, 0.1159], ["N", 0.1667, 0.1667, 0.1159], ["N", 0.3333, 0.5, 0.1159], ["N", 0.5, 0.8333, 0.1159], ["N", 0.5, 0.3333, 0.1159], ["N", 0.6667, 0.6667, 0.1159], ["N", 0.8333, 1.0, 0.1159], ["N", 0.6667, 0.1667, 0.1159], ["N", 0.8333, 0.5, 0.1159], ["N", 0.0, 0.8333, 0.1159], ["N", 1.0, 0.3333, 0.1159], ["Ga", 0.1667, 0.6667, 0.1548], ["Ga", 0.3333, 1.0, 0.1548], ["Ga", 0.1667, 0.1667, 0.1548], ["Ga", 0.3333, 0.5, 0.1548], ["Ga", 0.5, 0.8333, 0.1548], ["Ga", 0.5, 0.3333, 0.1548], ["Ga", 0.6667, 0.6667, 0.1548], ["Ga", 0.8333, 1.0, 0.1548], ["Ga", 0.6667, 0.1667, 0.1548], ["Ga", 0.8333, 0.5, 0.1548], ["Ga", 0.0, 0.8333, 0.1548], ["Ga", 1.0, 0.3333, 0.1548], ["N", 0.0, 0.5, 0.1675], ["N", 0.1667, 0.8333, 0.1675], ["N", 0.0, 0.0, 0.1675], ["N", 0.1667, 0.3333, 0.1675], ["N", 0.3333, 0.6667, 0.1675], ["N", 0.3333, 0.1667, 0.1675], ["N", 0.5, 0.5, 0.1675], ["N", 0.6667, 0.8333, 0.1675], ["N", 0.5, 0.0, 0.1675], ["N", 0.6667, 0.3333, 0.1675], ["N", 0.8333, 0.6667, 0.1675], ["N", 0.8333, 0.1667, 0.1675], ["Ga", 0.0, 0.5, 0.2064], ["Ga", 0.1667, 0.8333, 0.2064], ["Ga", 0.0, 0.0, 0.2064], ["Ga", 0.1667, 0.3333, 0.2064], ["Ga", 0.3333, 0.6667, 0.2064], ["Ga", 0.3333, 0.1667, 0.2064], ["Ga", 0.5, 0.5, 0.2064], ["Ga", 0.6667, 0.8333, 0.2064], ["Ga", 0.5, 0.0, 0.2064], ["Ga", 0.6667, 0.3333, 0.2064], ["Ga", 0.8333, 0.6667, 0.2064], ["Ga", 0.8333, 0.1667, 0.2064], ["N", 0.1667, 0.6667, 0.2191], ["N", 0.3333, 1.0, 0.2191], ["N", 0.1667, 0.1667, 0.2191], ["N", 0.3333, 0.5, 0.2191], ["N", 0.5, 0.8333, 0.2191], ["N", 0.5, 0.3333, 0.2191], ["N", 0.6667, 0.6667, 0.2191], ["N", 0.8333, 1.0, 0.2191], ["N", 0.6667, 0.1667, 0.2191], ["N", 0.8333, 0.5, 0.2191], ["N", 0.0, 0.8333, 0.2191], ["N", 1.0, 0.3333, 0.2191], ["H", 0.3333, 1.0, 0.2394], ["H", 0.1667, 0.1667, 0.2394], ["H", 0.3333, 0.5, 0.2394], ["H", 0.5, 0.8333, 0.2394], ["H", 0.6667, 0.6667, 0.2394], ["H", 0.6667, 0.1667, 0.2394], ["H", 0.8333, 0.5, 0.2394], ["H", 0.0, 0.8333, 0.2394], ["H", 1.0, 0.3333, 0.2394], ["O", 0.6563, 0.4998, 0.92], ["Ba", 0.8766, 0.7534, 0.6233], ["O", 0.8916, 0.2358, 0.8131], ["O", 0.7169, 0.8979, 0.8677], ["O", 0.3793, 0.5741, 0.7851], ["O", 0.4391, 0.8944, 0.9155], ["O", 0.004, 0.9906, 0.8689], ["Ba", 0.058, 0.6439, 0.7512], ["O", 0.0179, 0.984, 0.5967], ["O", 0.0086, 0.0386, 0.9622], ["O", 0.0921, 0.7769, 0.6566], ["O", 0.5596, 0.3208, 0.776], ["O", 0.8456, 0.6945, 0.8302], ["O", 0.7185, 0.5072, 0.5848], ["Ba", 0.1976, 0.2778, 0.7287], ["Hf", 0.5516, 0.9117, 0.8827], ["Hf", 0.668, 0.6671, 0.9391], ["Hf", 0.7971, 0.4742, 0.942], ["Ba", 0.5615, 0.5445, 0.8719], ["O", 0.535, 0.4685, 0.8195], ["O", 0.7315, 0.0846, 0.9674], ["O", 0.493, 0.5186, 0.963], ["Ba", 0.8769, 0.9869, 0.8256], ["O", 0.2405, 0.9451, 0.8058], ["O", 0.8585, 0.4834, 0.782], ["Ba", 0.7943, 0.8452, 0.7501], ["O", 0.4024, 0.7338, 0.8629], ["Hf", 0.7521, 0.2604, 0.7927], ["O", 0.7104, 0.0013, 0.9142], ["O", 0.8106, 0.648, 0.9636], ["Hf", 0.1745, 0.1628, 0.9392], ["O", 0.3242, 0.7734, 0.7611], ["O", 0.2954, 0.3459, 0.917], ["O", 0.4063, 0.2755, 0.8744], ["Hf", 0.8292, 0.2321, 0.7168], ["Ba", 0.7025, 0.4703, 0.7329], ["O", 0.2159, 0.5292, 0.7254], ["O", 0.886, 0.9112, 0.659], ["Hf", 0.3876, 0.6426, 0.7462], ["O", 0.8974, 0.721, 0.7257], ["Ba", 0.4856, 0.1948, 0.9173], ["O", 0.202, 0.3906, 0.8663], ["O", 0.0805, 0.5853, 0.8614], ["O", 0.6805, 0.6113, 0.7757], ["Ba", 0.6605, 0.8858, 0.6808], ["Ba", 0.2499, 0.9636, 0.6189], ["O", 0.2699, 0.2641, 0.7802], ["Hf", 0.2, 0.2005, 0.8772], ["Ba", 0.0958, 0.5666, 0.6797], ["O", 0.7636, 0.2111, 0.7536], ["Ba", 0.484, 0.0299, 0.7452], ["O", 0.9518, 0.376, 0.648], ["O", 0.0964, 0.7536, 0.5922], ["O", 0.1683, 0.3487, 0.5959], ["O", 0.1817, 0.3457, 0.9626], ["Ba", 0.8384, 0.3201, 0.8635], ["O", 0.3481, 0.6802, 0.963], ["O", 0.8161, 0.3716, 0.912], ["Ba", 0.6955, 0.2353, 0.6333], ["O", 0.8422, 0.2445, 0.5937], ["Hf", 0.2286, 0.5715, 0.8781], ["O", 0.1866, 0.1685, 0.837], ["O", 0.5811, 0.0719, 0.7964], ["Hf", 0.4704, 0.4444, 0.7796], ["Hf", 0.1886, 0.0525, 0.7807], ["O", 0.4862, 0.7019, 0.6439], ["O", 0.228, 0.0314, 0.7438], ["O", 0.6686, 0.322, 0.9641], ["Hf", 0.741, 0.5353, 0.8069], ["O", 0.4741, 0.9693, 0.5967], ["Ba", 0.0791, 0.8208, 0.8498], ["O", 0.7166, 0.3575, 0.8259], ["O", 0.5547, 0.7986, 0.7298], ["O", 0.9428, 0.1407, 0.7132], ["O", 0.3563, 0.6645, 0.5945], ["O", 0.5644, 0.0726, 0.8661], ["Hf", 0.3351, 0.5147, 0.9392], ["O", 0.0236, 0.1541, 0.9081], ["Ba", 0.4029, 0.8267, 0.8091], ["Hf", 0.5782, 0.922, 0.9468], ["O", 0.6715, 0.8078, 0.5937], ["O", 0.3179, 0.1571, 0.9624], ["O", 0.904, 0.4352, 0.7127], ["O", 0.6659, 0.002, 0.637], ["O", 0.6573, 0.8112, 0.9646], ["Ba", 0.2061, 0.7792, 0.9398], ["O", 0.2126, 0.0675, 0.909], ["O", 0.9908, 0.9813, 0.7826], ["O", 0.5077, 0.6596, 0.9171], ["O", 0.8248, 0.7889, 0.9141], ["Ba", 0.4481, 0.1894, 0.8303], ["O", 0.9835, 0.5229, 0.9617], ["O", 0.4477, 0.9717, 0.9653], ["O", 0.4474, 0.4821, 0.7404], ["Ba", 0.1653, 0.3635, 0.8148], ["Hf", 0.5358, 0.8362, 0.6147], ["Ba", 0.949, 0.1288, 0.6272], ["O", 0.2025, 0.56, 0.9167], ["Ba", 0.41, 0.4688, 0.6137], ["O", 0.38, 0.2179, 0.5962], ["Hf", 0.8657, 0.9604, 0.8969], ["Ba", 0.044, 0.9024, 0.6928], ["O", 0.6506, 0.1246, 0.6992], ["Ba", 0.0689, 0.5112, 0.608], ["Ba", 0.9301, 0.2646, 0.9396]]}, "structure_after_r2scan": {"lattice_angstrom": [[9.567, 5.524, 0.0], [-9.567, 5.524, 0.0], [0.0, 0.0, 50.326]], "sites_fractional": [["Ga", 0.0058, 0.4993, 0.5468], ["Ga", 0.1522, 0.8193, 0.5586], ["Ga", 0.0029, 0.9963, 0.5606], ["Ga", 0.1672, 0.3279, 0.5595], ["Ga", 0.3426, 0.6701, 0.5584], ["Ga", 0.337, 0.1719, 0.5611], ["Ga", 0.5057, 0.501, 0.5488], ["Ga", 0.6728, 0.8356, 0.5576], ["Ga", 0.4954, 0.9984, 0.5604], ["Ga", 0.672, 0.3522, 0.5595], ["Ga", 0.822, 0.6473, 0.5572], ["Ga", 0.8312, 0.178, 0.5609], ["N", 0.1755, 0.6667, 0.5437], ["N", 0.3251, 0.9951, 0.5474], ["N", 0.1684, 0.1642, 0.5458], ["N", 0.3349, 0.4984, 0.5449], ["N", 0.5057, 0.8376, 0.545], ["N", 0.5018, 0.3321, 0.5436], ["N", 0.6703, 0.67, 0.543], ["N", 0.8376, 0.0087, 0.5472], ["N", 0.6606, 0.1728, 0.5474], ["N", 0.8392, 0.4969, 0.5417], ["N", 0.9877, 0.8229, 0.5453], ["N", 0.004, 0.3305, 0.5441], ["Ga", 0.1711, 0.6706, 0.5049], ["Ga", 0.3326, 0.9999, 0.5078], ["Ga", 0.1672, 0.1656, 0.5073], ["Ga", 0.3308, 0.4995, 0.5057], ["Ga", 0.5014, 0.8351, 0.5066], ["Ga", 0.4995, 0.3297, 0.5052], ["Ga", 0.6693, 0.6699, 0.5046], ["Ga", 0.8352, 0.0022, 0.5077], ["Ga", 0.6654, 0.1672, 0.5078], ["Ga", 0.8313, 0.4995, 0.5039], ["Ga", 0.9984, 0.8328, 0.5067], ["Ga", 0.0, 0.3287, 0.5053], ["N", 0.0, 0.5, 0.4932], ["N", 0.1667, 0.8333, 0.4932], ["N", 0.0, 0.0, 0.4932], ["N", 0.1667, 0.3333, 0.4932], ["N", 0.3333, 0.6667, 0.4932], ["N", 0.3333, 0.1667, 0.4932], ["N", 0.5, 0.5, 0.4932], ["N", 0.6667, 0.8333, 0.4932], ["N", 0.5, 0.0, 0.4932], ["N", 0.6667, 0.3333, 0.4932], ["N", 0.8333, 0.6667, 0.4932], ["N", 0.8333, 0.1667, 0.4932], ["Ga", 0.0, 0.5, 0.4543], ["Ga", 0.1667, 0.8333, 0.4543], ["Ga", 0.0, 0.0, 0.4543], ["Ga", 0.1667, 0.3333, 0.4543], ["Ga", 0.3333, 0.6667, 0.4543], ["Ga", 0.3333, 0.1667, 0.4543], ["Ga", 0.5, 0.5, 0.4543], ["Ga", 0.6667, 0.8333, 0.4543], ["Ga", 0.5, 0.0, 0.4543], ["Ga", 0.6667, 0.3333, 0.4543], ["Ga", 0.8333, 0.6667, 0.4543], ["Ga", 0.8333, 0.1667, 0.4543], ["N", 0.1667, 0.6667, 0.4416], ["N", 0.3333, 1.0, 0.4416], ["N", 0.1667, 0.1667, 0.4416], ["N", 0.3333, 0.5, 0.4416], ["N", 0.5, 0.8333, 0.4416], ["N", 0.5, 0.3333, 0.4416], ["N", 0.6667, 0.6667, 0.4416], ["N", 0.8333, 1.0, 0.4416], ["N", 0.6667, 0.1667, 0.4416], ["N", 0.8333, 0.5, 0.4416], ["N", 0.0, 0.8333, 0.4416], ["N", 1.0, 0.3333, 0.4416], ["Ga", 0.1667, 0.6667, 0.4027], ["Ga", 0.3333, 1.0, 0.4027], ["Ga", 0.1667, 0.1667, 0.4027], ["Ga", 0.3333, 0.5, 0.4027], ["Ga", 0.5, 0.8333, 0.4027], ["Ga", 0.5, 0.3333, 0.4027], ["Ga", 0.6667, 0.6667, 0.4027], ["Ga", 0.8333, 1.0, 0.4027], ["Ga", 0.6667, 0.1667, 0.4027], ["Ga", 0.8333, 0.5, 0.4027], ["Ga", 0.0, 0.8333, 0.4027], ["Ga", 1.0, 0.3333, 0.4027], ["N", 0.0, 0.5, 0.39], ["N", 0.1667, 0.8333, 0.39], ["N", 0.0, 0.0, 0.39], ["N", 0.1667, 0.3333, 0.39], ["N", 0.3333, 0.6667, 0.39], ["N", 0.3333, 0.1667, 0.39], ["N", 0.5, 0.5, 0.39], ["N", 0.6667, 0.8333, 0.39], ["N", 0.5, 0.0, 0.39], ["N", 0.6667, 0.3333, 0.39], ["N", 0.8333, 0.6667, 0.39], ["N", 0.8333, 0.1667, 0.39], ["Ga", 0.0, 0.5, 0.3511], ["Ga", 0.1667, 0.8333, 0.3511], ["Ga", 0.0, 0.0, 0.3511], ["Ga", 0.1667, 0.3333, 0.3511], ["Ga", 0.3333, 0.6667, 0.3511], ["Ga", 0.3333, 0.1667, 0.3511], ["Ga", 0.5, 0.5, 0.3511], ["Ga", 0.6667, 0.8333, 0.3511], ["Ga", 0.5, 0.0, 0.3511], ["Ga", 0.6667, 0.3333, 0.3511], ["Ga", 0.8333, 0.6667, 0.3511], ["Ga", 0.8333, 0.1667, 0.3511], ["N", 0.1667, 0.6667, 0.3384], ["N", 0.3333, 1.0, 0.3384], ["N", 0.1667, 0.1667, 0.3384], ["N", 0.3333, 0.5, 0.3384], ["N", 0.5, 0.8333, 0.3384], ["N", 0.5, 0.3333, 0.3384], ["N", 0.6667, 0.6667, 0.3384], ["N", 0.8333, 1.0, 0.3384], ["N", 0.6667, 0.1667, 0.3384], ["N", 0.8333, 0.5, 0.3384], ["N", 0.0, 0.8333, 0.3384], ["N", 1.0, 0.3333, 0.3384], ["H", 0.3333, 1.0, 0.3181], ["H", 0.1667, 0.1667, 0.3181], ["H", 0.3333, 0.5, 0.3181], ["H", 0.5, 0.8333, 0.3181], ["H", 0.6667, 0.6667, 0.3181], ["H", 0.6667, 0.1667, 0.3181], ["H", 0.8333, 0.5, 0.3181], ["H", 0.0, 0.8333, 0.3181], ["H", 1.0, 0.3333, 0.3181], ["Ga", 0.9973, 0.5033, 0.9979], ["Ga", 0.1646, 0.8349, 0.0083], ["Ga", 0.0009, 0.0065, 0.9972], ["Ga", 0.1687, 0.3342, 0.9992], ["Ga", 0.3362, 0.6662, 0.9999], ["Ga", 0.333, 0.1686, 0.9989], ["Ga", 0.499, 0.5017, 0.9996], ["Ga", 0.6666, 0.8321, 0.0007], ["Ga", 0.4974, 0.999, 0.0009], ["Ga", 0.6641, 0.3311, 0.9997], ["Ga", 0.8298, 0.6643, 0.9998], ["Ga", 0.8244, 0.1618, 0.0], ["N", 0.1661, 0.6667, 0.0126], ["N", 0.3323, 0.0023, 0.0135], ["N", 0.1667, 0.1676, 0.0127], ["N", 0.3323, 0.4994, 0.0133], ["N", 0.5003, 0.8329, 0.0133], ["N", 0.4991, 0.3345, 0.0121], ["N", 0.6664, 0.6667, 0.0131], ["N", 0.834, 0.9997, 0.0125], ["N", 0.6619, 0.1659, 0.0136], ["N", 0.8319, 0.4996, 0.0128], ["N", 0.9964, 0.8354, 0.0119], ["N", 0.9972, 0.3337, 0.0105], ["Ga", 0.1665, 0.6639, 0.052], ["Ga", 0.3358, 0.0031, 0.0525], ["Ga", 0.1667, 0.167, 0.0509], ["Ga", 0.3333, 0.4992, 0.0514], ["Ga", 0.5003, 0.8331, 0.0516], ["Ga", 0.5001, 0.3339, 0.0509], ["Ga", 0.666, 0.6664, 0.0515], ["Ga", 0.8338, 0.0001, 0.0511], ["Ga", 0.6665, 0.1672, 0.0517], ["Ga", 0.833, 0.4995, 0.0512], ["Ga", 0.9965, 0.834, 0.0518], ["Ga", 0.9998, 0.3332, 0.0504], ["N", 0.0, 0.5, 0.0643], ["N", 0.1667, 0.8333, 0.0643], ["N", 0.0, 0.0, 0.0643], ["N", 0.1667, 0.3333, 0.0643], ["N", 0.3333, 0.6667, 0.0643], ["N", 0.3333, 0.1667, 0.0643], ["N", 0.5, 0.5, 0.0643], ["N", 0.6667, 0.8333, 0.0643], ["N", 0.5, 0.0, 0.0643], ["N", 0.6667, 0.3333, 0.0643], ["N", 0.8333, 0.6667, 0.0643], ["N", 0.8333, 0.1667, 0.0643], ["Ga", 0.0, 0.5, 0.1032], ["Ga", 0.1667, 0.8333, 0.1032], ["Ga", 0.0, 0.0, 0.1032], ["Ga", 0.1667, 0.3333, 0.1032], ["Ga", 0.3333, 0.6667, 0.1032], ["Ga", 0.3333, 0.1667, 0.1032], ["Ga", 0.5, 0.5, 0.1032], ["Ga", 0.6667, 0.8333, 0.1032], ["Ga", 0.5, 0.0, 0.1032], ["Ga", 0.6667, 0.3333, 0.1032], ["Ga", 0.8333, 0.6667, 0.1032], ["Ga", 0.8333, 0.1667, 0.1032], ["N", 0.1667, 0.6667, 0.1159], ["N", 0.3333, 1.0, 0.1159], ["N", 0.1667, 0.1667, 0.1159], ["N", 0.3333, 0.5, 0.1159], ["N", 0.5, 0.8333, 0.1159], ["N", 0.5, 0.3333, 0.1159], ["N", 0.6667, 0.6667, 0.1159], ["N", 0.8333, 1.0, 0.1159], ["N", 0.6667, 0.1667, 0.1159], ["N", 0.8333, 0.5, 0.1159], ["N", 0.0, 0.8333, 0.1159], ["N", 1.0, 0.3333, 0.1159], ["Ga", 0.1667, 0.6667, 0.1548], ["Ga", 0.3333, 1.0, 0.1548], ["Ga", 0.1667, 0.1667, 0.1548], ["Ga", 0.3333, 0.5, 0.1548], ["Ga", 0.5, 0.8333, 0.1548], ["Ga", 0.5, 0.3333, 0.1548], ["Ga", 0.6667, 0.6667, 0.1548], ["Ga", 0.8333, 1.0, 0.1548], ["Ga", 0.6667, 0.1667, 0.1548], ["Ga", 0.8333, 0.5, 0.1548], ["Ga", 0.0, 0.8333, 0.1548], ["Ga", 1.0, 0.3333, 0.1548], ["N", 0.0, 0.5, 0.1675], ["N", 0.1667, 0.8333, 0.1675], ["N", 0.0, 0.0, 0.1675], ["N", 0.1667, 0.3333, 0.1675], ["N", 0.3333, 0.6667, 0.1675], ["N", 0.3333, 0.1667, 0.1675], ["N", 0.5, 0.5, 0.1675], ["N", 0.6667, 0.8333, 0.1675], ["N", 0.5, 0.0, 0.1675], ["N", 0.6667, 0.3333, 0.1675], ["N", 0.8333, 0.6667, 0.1675], ["N", 0.8333, 0.1667, 0.1675], ["Ga", 0.0, 0.5, 0.2064], ["Ga", 0.1667, 0.8333, 0.2064], ["Ga", 0.0, 0.0, 0.2064], ["Ga", 0.1667, 0.3333, 0.2064], ["Ga", 0.3333, 0.6667, 0.2064], ["Ga", 0.3333, 0.1667, 0.2064], ["Ga", 0.5, 0.5, 0.2064], ["Ga", 0.6667, 0.8333, 0.2064], ["Ga", 0.5, 0.0, 0.2064], ["Ga", 0.6667, 0.3333, 0.2064], ["Ga", 0.8333, 0.6667, 0.2064], ["Ga", 0.8333, 0.1667, 0.2064], ["N", 0.1667, 0.6667, 0.2191], ["N", 0.3333, 1.0, 0.2191], ["N", 0.1667, 0.1667, 0.2191], ["N", 0.3333, 0.5, 0.2191], ["N", 0.5, 0.8333, 0.2191], ["N", 0.5, 0.3333, 0.2191], ["N", 0.6667, 0.6667, 0.2191], ["N", 0.8333, 1.0, 0.2191], ["N", 0.6667, 0.1667, 0.2191], ["N", 0.8333, 0.5, 0.2191], ["N", 0.0, 0.8333, 0.2191], ["N", 1.0, 0.3333, 0.2191], ["H", 0.3333, 1.0, 0.2394], ["H", 0.1667, 0.1667, 0.2394], ["H", 0.3333, 0.5, 0.2394], ["H", 0.5, 0.8333, 0.2394], ["H", 0.6667, 0.6667, 0.2394], ["H", 0.6667, 0.1667, 0.2394], ["H", 0.8333, 0.5, 0.2394], ["H", 0.0, 0.8333, 0.2394], ["H", 1.0, 0.3333, 0.2394], ["O", 0.6667, 0.5094, 0.9198], ["Ba", 0.8901, 0.7532, 0.623], ["O", 0.925, 0.2448, 0.8105], ["O", 0.7516, 0.9297, 0.8644], ["O", 0.4156, 0.5881, 0.7847], ["O", 0.4783, 0.9231, 0.9147], ["O", 0.0334, 0.9786, 0.8692], ["Ba", 0.0953, 0.657, 0.7493], ["O", 0.0217, 0.9815, 0.596], ["O", 0.0206, 0.0292, 0.9615], ["O", 0.121, 0.7835, 0.6561], ["O", 0.6055, 0.3429, 0.776], ["O", 0.8926, 0.7109, 0.8279], ["O", 0.7125, 0.5082, 0.5846], ["Ba", 0.2309, 0.2949, 0.73], ["Hf", 0.5855, 0.9394, 0.8809], ["Hf", 0.6738, 0.6736, 0.9383], ["Hf", 0.8066, 0.4826, 0.9419], ["Ba", 0.573, 0.5401, 0.8717], ["O", 0.5751, 0.4839, 0.8192], ["O", 0.7777, 0.1273, 0.9647], ["O", 0.5034, 0.5286, 0.9636], ["Ba", 0.924, 0.9937, 0.8237], ["O", 0.2765, 0.9612, 0.8041], ["O", 0.8983, 0.4982, 0.7804], ["Ba", 0.8297, 0.8598, 0.7491], ["O", 0.4321, 0.7617, 0.8627], ["Hf", 0.7872, 0.2732, 0.7903], ["O", 0.749, 0.0325, 0.9111], ["O", 0.8156, 0.6553, 0.9634], ["Hf", 0.1886, 0.159, 0.9394], ["O", 0.3569, 0.784, 0.7607], ["O", 0.3124, 0.3428, 0.918], ["O", 0.4282, 0.2726, 0.8739], ["Hf", 0.8665, 0.2476, 0.7137], ["Ba", 0.7401, 0.4822, 0.733], ["O", 0.255, 0.5456, 0.7244], ["O", 0.9041, 0.9118, 0.6583], ["Hf", 0.4244, 0.6572, 0.7458], ["O", 0.9309, 0.7354, 0.7242], ["Ba", 0.5047, 0.2038, 0.9172], ["O", 0.268, 0.4174, 0.8663], ["O", 0.1162, 0.5793, 0.858], ["O", 0.7201, 0.6294, 0.7753], ["Ba", 0.6797, 0.8844, 0.6801], ["Ba", 0.2603, 0.9643, 0.6184], ["O", 0.314, 0.2775, 0.7806], ["Hf", 0.2253, 0.2049, 0.8772], ["Ba", 0.1406, 0.579, 0.6783], ["O", 0.7948, 0.2288, 0.7501], ["Ba", 0.5211, 0.0359, 0.743], ["O", 0.9795, 0.3733, 0.6491], ["O", 0.0978, 0.7517, 0.5921], ["O", 0.1721, 0.3461, 0.5954], ["O", 0.1906, 0.3385, 0.9627], ["Ba", 0.8666, 0.3224, 0.8618], ["O", 0.3242, 0.6523, 0.9643], ["O", 0.8304, 0.3893, 0.9108], ["Ba", 0.7169, 0.2317, 0.64], ["O", 0.8463, 0.2449, 0.5944], ["Hf", 0.2679, 0.5864, 0.8774], ["O", 0.1962, 0.178, 0.8376], ["O", 0.6156, 0.0854, 0.7936], ["Hf", 0.5105, 0.4628, 0.7795], ["Hf", 0.2309, 0.0672, 0.7778], ["O", 0.4839, 0.6963, 0.6442], ["O", 0.273, 0.0497, 0.7408], ["O", 0.6728, 0.3292, 0.9633], ["Hf", 0.7811, 0.5482, 0.8058], ["O", 0.477, 0.9637, 0.5964], ["Ba", 0.121, 0.8249, 0.8482], ["O", 0.7543, 0.3677, 0.8242], ["O", 0.5884, 0.8206, 0.7298], ["O", 0.9822, 0.1586, 0.7116], ["O", 0.357, 0.6618, 0.5943], ["O", 0.5927, 0.0963, 0.8643], ["Hf", 0.3438, 0.5131, 0.9392], ["O", 0.0498, 0.1635, 0.9047], ["Ba", 0.4412, 0.8432, 0.8082], ["Hf", 0.6285, 0.9675, 0.945], ["O", 0.6695, 0.7999, 0.5936], ["O", 0.3301, 0.1547, 0.9629], ["O", 0.9453, 0.4509, 0.7107], ["O", 0.6743, 0.9944, 0.6365], ["O", 0.6617, 0.827, 0.9634], ["Ba", 0.2393, 0.7922, 0.939], ["O", 0.2331, 0.0676, 0.9097], ["O", 0.0356, 0.0051, 0.7786], ["O", 0.5089, 0.6522, 0.9159], ["O", 0.8241, 0.7989, 0.9134], ["Ba", 0.4831, 0.2045, 0.8285], ["O", 0.9897, 0.528, 0.9618], ["O", 0.4759, 0.9753, 0.9652], ["O", 0.487, 0.4994, 0.7399], ["Ba", 0.198, 0.3795, 0.8147], ["Hf", 0.5374, 0.8316, 0.6149], ["Ba", 0.9621, 0.1285, 0.6267], ["O", 0.2139, 0.5592, 0.9151], ["Ba", 0.4162, 0.4678, 0.6125], ["O", 0.3801, 0.2171, 0.5958], ["Hf", 0.8916, 0.9704, 0.8938], ["Ba", 0.0736, 0.9138, 0.6919], ["O", 0.6932, 0.1436, 0.6934], ["Ba", 0.0721, 0.5066, 0.6081], ["Ba", 0.9696, 0.2976, 0.9339]]}, "definitions": "The barrier for holes is the channel's valence edge less the insulator's, and that for electrons is the insulator's conduction edge less the channel's. By our own rule, the glass's valence edge passes over one filled level for every 20 anions, which in oxides usually puts it 0.2 to 0.7 eV under the highest, and with nitrogen can put it further. Its conduction edge passes over up to as many empty levels that are spread over fewer than ten atoms.", "run_times": ["r²SCAN and HSE06 on the channel's crystal (4 atoms): 11 s on 16 vCPUs (Intel Xeon).", "melt, quench and vibrations of the glass with PET-MAD, 6 runs (96 atoms): 1,616 to 1,726 s each on 4 vCPUs (AMD EPYC).", "r²SCAN relaxation of the glass in the DFT code, 6 runs (96 atoms): 256 to 1,363 s each on 16 vCPUs (AMD EPYC, Intel Xeon).", "levels of the glass in the DFT code, once with HSE06 and twice with dielectric-dependent PBE0, 6 runs (96 atoms): 517 to 951 s each on 16 vCPUs (AMD EPYC).", "melt and quench of the insulator on the channel with PET-MAD, 10 runs (273 atoms): 573 to 1,420 s each on 16 vCPUs (AMD EPYC, Intel Xeon).", "r²SCAN relaxation of the stack in the DFT code, 10 runs (363 atoms): 571 to 1,676 s each on 16 vCPUs (AMD EPYC, Intel Xeon)."]}